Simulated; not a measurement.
{"formula": "Tl3TbAc2Te6", "space_group": "C2/m", "property": "relaxed structure and formation energy", "method": {"name": "r²SCAN+rVV10", "program": "our DFT code", "known_error": "On compounds with a large volume per atom in our tests, it missed measured formation enthalpies by 0.06 eV per atom and volumes by 1.7% on average."}, "notes": ["A learned potential took the relaxation's first steps, and DFT finished it. No distortion of lower symmetry was looked for, except any that an order of spins or orbitals brings, so the crystal may be unstable against one.", "The values with spin–orbit coupling rest on a further run, with no atom moved. All the others leave it out. In our tests on six compounds, our DFT code and VASP differed by 0.01 eV per atom on average in the coupling's effect on the formation energy.", "The hull is built from a list of measured and predicted phases of these elements, in the same method. Most of those were relaxed by a learned potential and then loosely by DFT, which in a few left the potential's cell as it was.", "A label such as Tl1 counts that element's sites, in the structure's order.", "Our list of phases has no other structure of this formula, so none was compared.", "Tb is calculated as trivalent, with its 4f electrons held in the core, so their moment and levels are left out. Its PAW file is pslibrary's, regenerated with an added f projector that was set by agreement with VASP.", "Holding 4f in the core leaves false steps in formation energy from one lanthanide to the next. The energy above the hull mostly cancels these steps. A frozen 4f shell overstates the lanthanides' contraction. In our r²SCAN tests against measured cells, insulators' volumes were typically 2% too large with Pr or Nd and 1 to 2% too small with Dy to Tm, against 0.5% too large with Y, La or Lu.", "Actinium has no stable isotope, so this crystal is radioactive.", "The gap in r²SCAN+rVV10 is typically 20 to 30% too narrow, by our tests.", "With spin–orbit coupling a gap in r²SCAN+rVV10 is usually too narrow, so it needn't be nearer the real one than the gap without.", "Its values with spin–orbit coupling are our DFT code's without it, plus the changes that VASP finds in r²SCAN, since our DFT code can't add it with our PAW files that hold 4f electrons in the core."], "structure": {"cell": {"a": 8.086, "b": 13.981, "c": 8.472, "beta": 108.51}, "sites": [["Tl", "2a", 0, 0, 0], ["Tl", "4g", 0, 0.3291, 0], ["Tb", "2d", 0, 0.5, 0.5], ["Ac", "4h", 0, 0.1659, 0.5], ["Te", "4i", 0.2621, 0, 0.7303], ["Te", "8j", 0.2323, 0.3425, 0.725]], "relaxed_in": "r²SCAN+rVV10", "before_relaxation": {"source": "a calculated one from the Alexandria database", "space_group": "C2/m", "cell": {"a": 8.147, "b": 14.092, "c": 8.605, "beta": 108.4}, "sites": [["Tl", "2a", 0, 0, 0], ["Tl", "4g", 0, 0.3304, 0], ["Tb", "2d", 0, 0.5, 0.5], ["Ac", "4h", 0, 0.1662, 0.5], ["Te", "4i", 0.2599, 0, 0.7257], ["Te", "8j", 0.2317, 0.3421, 0.7218]]}}, "values": {"formation_energy_eV_per_atom": -1.291, "energy_above_hull_meV_per_atom": 25, "band_gap_eV": 1.23, "gap_is_direct": false, "least_direct_gap_eV": 1.84, "density_g_per_cm3": 7.28, "volume_Å3_per_atom": 37.85, "magnetic_order_without_4f_moments": "none", "formation_energy_with_spin_orbit_eV_per_atom": -1.246, "band_gap_with_spin_orbit_eV": 1.12, "least_direct_gap_with_spin_orbit_eV": 1.62, "dimensions_of_bonding": 3, "is_polar": false, "nearest_neighbours_Å": {"Tb–Te": 3.12, "Ac–Te": 3.31, "Tl–Te": 3.43}, "neighbours": {"Tl1": "6 Te (4 at 3.43 and 2 at 3.58 Å) [TlTe₆ octahedron, angles 80 to 100°]", "Tl2": "6 Te (2 at 3.43, 2 at 3.44 and 2 at 3.56 Å) [TlTe₆ octahedron, angles 80 to 98°]", "Tb": "6 Te (4 at 3.12 and 2 at 3.14 Å) [TbTe₆ octahedron]", "Ac": "6 Te (4 at 3.31 and 2 at 3.32 Å) [AcTe₆ octahedron, angles 84 to 93°]", "Te1": "1 Tb at 3.14 Å, 2 Ac at 3.32 Å and 3 Tl (2 at 3.44 and 1 at 3.58 Å)", "Te2": "1 Tb at 3.12 Å, 2 Ac at 3.31 Å and 3 Tl (2 at 3.43 and 1 at 3.56 Å)"}, "lowest_mixture_of_other_formulas": [{"formula": "TlAc5Te8", "space_group": "I-4", "share_of_atoms": 0.467, "formation_energy_eV_per_atom": -1.781, "structure_is_by_analogy": true}, {"formula": "Tl9TbTe6", "space_group": "I4/m", "share_of_atoms": 0.267, "formation_energy_eV_per_atom": -0.573, "structure_is_by_analogy": true}, {"formula": "TlTbTe2", "space_group": "R-3m", "share_of_atoms": 0.267, "formation_energy_eV_per_atom": -1.243, "structure_is_from": "the Materials Project"}], "energy_above_that_mixture_meV_per_atom": 25}, "notes_on_the_results": {"notes": ["Through its 6 Te, each Tl shares edges with 6 Tl, 2 Tb and 4 Ac, and corners with 2 Tb and 4 Ac. Through its 6 Te, Tb shares edges with 6 Tl and 6 Ac, and corners with 6 Tl. Through its 6 Te, Ac shares edges with 6 Tl, 3 Tb and 3 Ac, and corners with 6 Tl.", "The formation energy is relative to hcp Tl, hcp Tb (taken without spin, though weak 5d moments would lower that metal by about 20 meV per atom in r²SCAN with 4f frozen), fcc Ac and trigonal Te.", "No moments survive from a start with parallel spins.", "The band gap is indirect, from the zone-boundary point k = (0, 0, 0.5) to the zone-boundary point k = (0.5, 0.5, −0.5). The least direct gap lies at the zone-boundary point k = (0, 0, 0.5). Here k is in the reciprocal axes of the conventional cell.", "In VASP's r²SCAN, the gap with spin–orbit coupling is 1.17 eV, against 1.28 eV without it. Its band edges weren't searched for again with spin–orbit coupling, so its gap with that may be too wide."]}, "run_times": {"relaxation_and_ground_state": ["The learned potential PET-OMat, first guess at the structure, which DFT may not use (12 atoms): 8 s on 4 vCPUs (AMD EPYC).", "Our DFT code, r²SCAN+rVV10 single point (12 atoms, 3×3×3 k-mesh, spin-polarised): 2.3 min on 4 vCPUs (Intel Xeon).", "Our DFT code, r²SCAN+rVV10 relaxation, 2 runs (12 atoms): 68 s (3×3×3 k-mesh, 6 steps) and 2.4 min (100 k-points, 2 steps) on 16 vCPUs (Intel Xeon).", "Our DFT code, r²SCAN+rVV10 single point with band energies, 3 runs (12 atoms, 3×3×3 k-mesh): from 16 s (bands at 27 k-points) to 32 s (bands at 76 k-points) on 16 vCPUs (Intel Xeon), summing to 75 s.", "Our DFT code, r²SCAN+rVV10 single point with band energies (12 atoms, 3×3×3 k-mesh, bands at 17 k-points): 82 s on 4 vCPUs (Intel Xeon)."]}}